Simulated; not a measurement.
{"formula": "Pb2VO2F5", "space_group": "P-1", "property": "band gap", "method": {"name": "HSE06, without phonons or spin–orbit coupling, but for the values that name the coupling", "program": "dft", "known_error": "In our tests on 25 oxides of early transition metals to which it gave 2 to 4 eV, HSE06 missed the measured gap, mostly an edge of absorption, by 0.4 eV on average, and was usually too wide."}, "notes": ["HSE06's band edges were sought on its k-mesh, at points where the ground state's bands lie at or near their edges, and where its own levels pointed to a narrower gap. So a place that symmetry doesn't fix is usually taken from those bands, and is only rough.", "The change that spin–orbit coupling makes to the gap is from HSE06 made self-consistent with it.", "In our tests on five halides of Tl or Pb, HSE06's gap with the coupling was 0.4 to 1.0 eV narrower than the measured one.", "Coordinates of k are in the reciprocal axes of the conventional cell."], "structure": {"cell": {"a": 5.738, "b": 7.319, "c": 8.232, "alpha": 100.53, "beta": 109.45, "gamma": 109.98}, "sites": [["Pb", "2i", 0.0133, 0.241, 0.3899], ["Pb", "2i", 0.2976, 0.7892, 0.2382], ["V", "2i", 0.3907, 0.3091, 0.0929], ["O", "2i", 0.0855, 0.2336, 0.0904], ["O", "2i", 0.4697, 0.8236, 0.8021], ["F", "2i", 0.1405, 0.5981, 0.4105], ["F", "2i", 0.2678, 0.015, 0.4959], ["F", "2i", 0.2715, 0.149, 0.851], ["F", "2i", 0.2863, 0.5225, 0.9563], ["F", "2i", 0.452, 0.4489, 0.703]], "relaxed_in": "r²SCAN", "starting_structure": "a measured one from the Crystallography Open Database"}, "values": {"band_gap_eV": 3.88, "gap_type": "indirect", "valence_top_at": "zone-boundary point k = (0, 0, 0.5)", "conduction_bottom_at": "Γ", "least_direct_gap_eV": 3.94, "least_direct_gap_at": "near k = (−0.01, 0.01, 0.19)", "band_gap_with_spin_orbit_eV": 3.83, "least_direct_gap_with_spin_orbit_eV": 3.9}, "ground_state": {"method": "r²SCAN", "program": "dft", "energy_above_hull_meV_per_atom": 0, "band_gap_eV": 2.8, "band_gap_with_spin_orbit_eV": 2.77, "magnetic_order": "none"}, "run_times": {"this_property": ["HSE06 single point with band energies, 2 runs (20 atoms): 19 s (18 k-points, bands at 1 k-point) and 45 s (36 k-points, bands at 7 k-points) on 16 vCPUs (AMD EPYC).", "HSE06+SOC single point with band energies (20 atoms, 18 k-points, bands at 1 k-point): 94 s on 32 vCPUs (AMD EPYC).", "Together these used 67 vCPU-minutes."]}}